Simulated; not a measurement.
{"formula": "CdZn4Se5", "space_group": "R3m", "property": "Seebeck coefficient against doping and temperature", "of": {"carriers": "holes"}, "method": {"name": "Boltzmann equation at a constant relaxation time, on HSE06's bands with spin–orbit coupling, as our own script fitted them to its levels and r²SCAN's", "program": "The DFT code and BoltzTraP2 26.3.1", "known_error": "In our only tests with gaps over 1 eV in r²SCAN, on three oxides and TiCoSb, whose gaps reach 2.2 eV, it fell short of all 14 measured coefficients, typically by a third. Our checks add no k-points between the lines that a note describes, so a value can occasionally be off by several times what they show, above all where many bands cross near an edge, as in a supercell."}, "notes": ["Each mass is that of one parabolic band with as many holes and the same conductivity or Seebeck coefficient.", "While one sign of carrier conducts, the coefficient depends on how the relaxation time changes with energy, and not on its length. The second set of values has scattering in proportion to the density of states, which in doped crystals missed measurements by more, nearly always falling short, and sometimes had the wrong sign.", "Doping only moves the Fermi level in the static crystal's bands, which is crude at 10²¹ per cm³. Phonon drag and polarons are left out, and whether the crystal can be so doped or so heated isn't calculated.", "The remaining notes are on the crystal's structure and ground state.", "The gap in r²SCAN is typically 20 to 30% too narrow, by our tests."], "caution": "Some of these results are doubtful; see the notes after them.", "values": {"net_doping_per_cm3": [1e+18, 1e+19, 1e+20, 1e+21], "seebeck_coefficient_microvolt_per_K": {"300 K": [435, 238, 72, 30], "600 K": [522, 326, 150, 66], "900 K": [592, 395, 213, 99]}, "seebeck_coefficient_with_scattering_by_density_of_states_microvolt_per_K": {"300 K": [405, 209, 36, 13], "600 K": [475, 278, 93, 24], "900 K": [526, 329, 142, 38]}, "seebeck_coefficient_by_axis_microvolt_per_K": {"a": {"300 K": [434, 238, 71, 29], "600 K": [520, 324, 148, 62], "900 K": [588, 391, 209, 94]}, "c": {"300 K": [null, null, null, 63], "600 K": [689, 491, 287, 127], "900 K": [741, 542, 338, 168]}}, "conductivity_over_relaxation_time_1e18_per_ohm_m_s": {"300 K": [0.043, 0.42, 3.0, 19], "600 K": [0.032, 0.31, 2.6, 19], "900 K": [0.026, 0.26, 2.4, 18]}, "conductivity_over_relaxation_time_by_axis_1e18_per_ohm_m_s": {"a": {"300 K": [0.064, 0.62, 4.5, 27], "600 K": [0.047, 0.46, 3.9, 26], "900 K": [0.038, 0.38, 3.4, 26]}, "c": {"300 K": [null, null, null, 2.7], "600 K": [0.0011, 0.011, 0.15, 3.4], "900 K": [0.0018, 0.019, 0.22, 4.0]}}, "undoped_seebeck_coefficient_microvolt_per_K": {"900 K": -782}, "undoped_seebeck_coefficient_with_scattering_by_density_of_states_microvolt_per_K": {"900 K": -1002}, "undoped_seebeck_coefficient_by_axis_microvolt_per_K": {"a": {"900 K": -662}, "c": {"900 K": -1060}}, "undoped_conductivity_over_relaxation_time_1e18_per_ohm_m_s": {"900 K": 5.7e-05}, "undoped_conductivity_over_relaxation_time_by_axis_1e18_per_ohm_m_s": {"a": {"900 K": 6e-05}, "c": {"900 K": 5.1e-05}}, "undoped_carriers_of_each_sign_per_cm3": {"900 K": 270000000000000.0}, "fermi_level_below_the_valence_band_top_eV": {"300 K": [-0.08, -0.01, 0.09, 0.37], "600 K": [-0.21, -0.08, 0.06, 0.36], "900 K": [-0.36, -0.18, 0.02, 0.35]}, "conductivity_mass_in_electron_masses": {"300 K": [0.65, 0.68, 0.94, 1.5], "600 K": [0.88, 0.9, 1.1, 1.5], "900 K": [1.1, 1.1, 1.2, 1.5]}, "seebeck_mass_in_electron_masses": {"300 K": [0.63, 0.62, 0.54, 1.0], "600 K": [0.62, 0.62, 0.66, 1.1], "900 K": [0.71, 0.72, 0.77, 1.2]}, "highest_power_factor_over_relaxation_time_1e10_W_per_m_K2_s": {"300 K": 2.6, "600 K": 8.1, "900 K": 18}, "doping_at_that_power_factor_per_cm3": {"300 K": 2e+19, "600 K": 1e+21, "900 K": 1e+21}, "seebeck_coefficient_at_that_power_factor_microvolt_per_K": {"300 K": 176, "600 K": 66, "900 K": 99}, "with_a_coefficient_of_at_least_100_microvolt_per_K": {"highest_power_factor_over_relaxation_time_1e10_W_per_m_K2_s": {"600 K": 6.8, "900 K": 18}, "doping_at_that_power_factor_per_cm3": {"600 K": 3e+20, "900 K": 1e+21}, "seebeck_coefficient_at_that_power_factor_microvolt_per_K": {"600 K": 101, "900 K": 101}}, "gap_of_these_bands_eV": 1.78}, "structure": {"cell": {"a": 4.061, "c": 50.14}, "sites": [["Cd", "3a", 0, 0, 0], ["Zn", "3a", 0, 0, 0.1979], ["Zn", "3a", 0, 0, 0.4018], ["Zn", "3a", 0, 0, 0.5958], ["Zn", "3a", 0, 0, 0.7998], ["Se", "3a", 0, 0, 0.0526], ["Se", "3a", 0, 0, 0.2468], ["Se", "3a", 0, 0, 0.4507], ["Se", "3a", 0, 0, 0.6445], ["Se", "3a", 0, 0, 0.8487]], "relaxed_in": "r²SCAN", "starting_structure": "a calculated one from the Alexandria database"}, "ground_state": {"method": "r²SCAN", "program": "dft", "energy_above_hull_meV_per_atom": 17, "magnetic_order": "none"}, "notes_on_the_results": {"notes": ["The bands are r²SCAN's, corrected by a fit to HSE06's own levels at 34 k-points. Near the edges the fit misses a point that is left out of it by about 1 meV, on average.", "The bands have a gap of 1.78 eV, against a gap of 1.28 eV in r²SCAN with spin–orbit coupling.", "The sums count the calculated bands' states within 1.2 eV of the band edges, with BoltzTraP2's limit on the Fermi function's argument (fd._FD_XMAX) set to 60. For the second set, our script finds the mean squared velocity at each energy in bins of 0.005 meV, on up to eight randomly shifted k-meshes.", "BoltzTraP2 interpolated the bands from 350 k-points that symmetry leaves distinct, and misses further points near the edges by about 1 meV. The crystal's lattice planes lie up to 16.7 Å apart, so each k-point near a band edge was put on a line of 16 across the zone, at right angles to those planes. As a check, the sums were repeated with lines of half as many, and with a Fourier series that is smoother from one line to the next, each time with other random shifts. That changes the given tables of Seebeck coefficients and conductivities by 4% or less, with a coefficient's size taken as at least 86 μV/K and at most 500. The values along an axis are null wherever it conducts under 2% as well as the best, since the fit's errors of a few meV can exceed the bands' own dispersion along it.", "The undoped values hang on the gap, and the coefficient above all on the assumption that electrons and holes have the same relaxation time. At 900 K they hold only for a perfect crystal, since a real one's defects can outnumber so few carriers. At 300 and 600 K so few carriers cross the gap that they aren't given.", "The values without an axis are for grains of all orientations side by side. It can conduct under 5% as well along c as it does at best, so the coefficient there is of little use.", "The highest power factor is sought among the dopings of 10¹⁷ to 10²¹ per cm³ that give the coefficient the carriers' own sign, and leave the Fermi level within 0.5 eV of the gap. At 600 and 900 K it is still rising at one of those limits. At 600 and 900 K its coefficient is under 100 μV/K in size, so the carriers' own conduction of heat would leave a poor thermoelectric.", "The remaining notes are on the crystal's structure and ground state.", "Another structure of this formula, one from the Materials Project in space group I-4m2, lies 8 meV per atom below the crystal."]}, "run_times": {"this_property": ["r²SCAN+SOC single point with band energies, 3 runs (10 atoms, 49 k-points): from 18 s (bands at 24 k-points) to 19 s (bands at 36 k-points) on 16 vCPUs, summing to 55 s.", "r²SCAN+SOC single point with band energies, 2 runs (10 atoms, 49 k-points): 21 s (bands at 4 k-points) and 23 s (bands at 3 k-points) on 4 vCPUs (AMD EPYC).", "Gaussian-process model of a hybrid's correction to the bands, 3 runs: 1 to 2 s each on 4 vCPUs (AMD EPYC), summing to 4 s.", "HSE06+SOC single point with band energies, 2 runs (10 atoms, 16 k-points, light settings): 4.5 min (bands at 12 k-points) and 7.4 min (bands at 18 k-points) on 16 vCPUs (AMD EPYC).", "r²SCAN+SOC single point with band energies, 3 runs (10 atoms, 49 k-points): from 92 s to 1.7 min (both of those: bands at 99 k-points) on 16 vCPUs (Intel Xeon), summing to 4.9 min.", "BoltzTraP2, band interpolation and Boltzmann transport, 3 runs (10 atoms, 22 bands): from 21 s (186 irreducible k-points) to 23 s (350 irreducible k-points) on 4 vCPUs (AMD EPYC), summing to 66 s.", "Together these used 4.9 vCPU-hours."]}}